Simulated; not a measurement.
{"material": "amorphous SiO₂/largely crystalline HfO₂ with an oxide layer of 50% Al and 50% Ca", "family": "dipole layers between amorphous silica and largely crystalline hafnia", "design": {"dopant": "Ca", "codopant": "Al", "share": 50}, "added_cations_1e14_per_cm2": {"Al": 3.63, "Ca": 3.63}, "method": "Learned potentials made this structure. NEP89 quenched the two films, and PET-MAD relaxed them, and then, with every mass set to 25 u, melted the middle of the stack at 5000 K, held it at 3200 K for 4.5 ps, cooled it to 1400 K in 9 ps and then to 100 K, and relaxed it. r²SCAN at 500 eV (PAW, Γ point, dipole correction) then relaxed it for up to 12 steps, towards 0.12 eV/Å. Atoms tagged 0 stayed where the potentials put them, and those tagged 2 moved as one body. The undoped stacks' and crystalline oxides' values were calculated beforehand in the DFT code, with the same PAW files. A threshold shift is the vacuum step of a blank, which is the same stack with a layer of HfO₂, less this stack's.", "check_against_measurements": "This method missed its check: for six elements, differences between mean shifts were 0.32 V off, where 0.25 was allowed and predicting no change gives 0.44. That supports a large change's direction, and not its size. The other quantities are unchecked. Measured with Al alone, in other stacks: +40 mV for each 10¹⁴/cm² (Suarez-Segovia et al., IEEE Electron Device Letters), and +0.12 V for 0.56 nm of its oxide (Zheng et al., IEEE Transactions on Electron Devices, 2022). No measured shift was compared for Ca.", "limits": "There is no silicon channel, gate metal or fixed charge, and the layer was put at the interface by hand. The potentials have no explicit long-range electrostatics. PET-MAD's energies favour large dipoles more than r²SCAN's do, so it probably exaggerates differences between layers. The slab's free faces can set its gap. The melt's height is fixed by an assumed volume for each oxide, which the added thickness mostly repeats.", "note": "This is one small glass. Its step scatters from glass to glass by 0.6 to 1.2 V, depending on the layer, so only the mean of many is a prediction. A state's shares are as the DFT code divides it among the atoms, and another division would give other shares.", "zero_of_the_shifts": "The blank only adds HfO₂ to HfO₂, which should shift nothing, yet its vacuum step lies 0.26 ± 0.05 V from that of the stack with no layer, for an unknown cause. So the zero of these shifts is unsure by about that much, and those from the blank were mostly more negative than the measured ones.", "threshold_shift_of_all_cells_V": {"mean": -0.407, "standard_error": 0.08, "cells": 128, "mean_from_the_stack_with_no_layer": -0.143}, "r2SCAN": {"vacuum_step_hafnia_less_silica_eV": -1.943, "slab_gap_eV": 3.32, "highest_filled_state_shares": {"O": 0.94, "Si": 0.04, "Hf": 0.0, "Al": 0.0, "Ca": 0.02}, "lowest_empty_state_shares": {"O": 0.39, "Si": 0.0, "Hf": 0.61, "Al": 0.0, "Ca": 0.0}, "threshold_shift_V": 0.653, "largest_force_left_eV_per_angstrom": 0.105, "dopants": {"Al": {"effective_coordination_number": 3.92, "oxygen_bond_angstrom": 1.761, "share_of_its_oxygens_on_Si": 0.47, "share_of_its_oxygens_on_Hf": 0.47}, "Ca": {"effective_coordination_number": 4.24, "oxygen_bond_angstrom": 2.323, "share_of_its_oxygens_on_Si": 0.81, "share_of_its_oxygens_on_Hf": 0.19}}, "Si_O_Si_bridges": 41, "oxygens_on_one_Si": 14, "O_O_bonds": 0}, "structure_from_the_learned_potentials": {"cell_angstrom": [10.5, 10.5, 29.0], "elements": "O Si O Si O O O Si Si Si Si O O O O O O O Si O O O O O O O O Si Si O O O Si Si Si Si O O O O O Si O Si Si O O Si O O O Si Si Si O O Si O O O O O O O O O O Si Si O O Si O O O Hf Hf O O O O Hf Hf O O Hf O O O Hf Hf O Hf O O O O O O Hf Hf Hf O Hf Hf O O O O O O O O O Hf Hf Hf O O O O Hf Hf O O O Hf O O Hf O Hf Hf O Hf O O O O Hf O O O O O O Al O Al Ca Al O O Al Ca O Ca O Ca O O O", "tags": "000111001000100001110011001000101100001100001110000111111100111110111110122111221122221221111121112222111211111111122221222222111121212122122222111111111111111111", "positions_angstrom": [[5.39, 8.342, 6.0], [2.246, 3.444, 6.084], [2.34, 6.485, 8.068], [0.833, 9.088, 11.268], [9.056, 5.175, 10.874], [5.411, 3.37, 15.161], [1.194, 2.421, 5.366], [0.856, 8.887, 6.583], [7.866, 4.308, 10.207], [4.861, 2.137, 6.699], [2.404, 6.354, 6.439], [0.125, 1.775, 7.692], [9.904, 9.37, 10.464], [1.341, 10.381, 6.145], [5.27, 7.155, 8.316], [6.27, 3.005, 6.711], [5.158, 4.375, 8.559], [3.712, 4.145, 10.726], [1.184, 1.559, 11.573], [3.569, 6.614, 15.266], [3.773, 2.955, 5.792], [7.704, 4.504, 8.594], [7.517, 0.218, 10.471], [6.806, 8.654, 12.791], [3.962, 6.274, 6.07], [1.108, 8.76, 8.18], [2.027, 8.317, 10.395], [6.443, 4.4, 7.563], [5.823, 9.786, 6.614], [7.312, 9.922, 6.025], [5.172, 8.471, 10.56], [1.628, 7.661, 5.844], [4.866, 7.093, 14.492], [7.082, 1.669, 11.066], [0.986, 2.712, 8.672], [5.941, 8.342, 9.171], [6.418, 5.698, 6.571], [5.719, 9.681, 8.243], [1.586, 10.474, 11.634], [0.613, 8.179, 12.559], [4.353, 1.982, 8.25], [0.433, 1.247, 6.188], [5.031, 0.62, 6.14], [8.786, 10.09, 6.578], [0.143, 7.537, 13.966], [6.382, 4.635, 10.821], [4.469, 7.686, 13.02], [1.553, 7.498, 9.082], [9.752, 8.802, 6.315], [9.444, 0.815, 5.726], [1.853, 4.984, 5.749], [2.627, 4.058, 11.937], [0.099, 5.121, 10.366], [5.317, 8.83, 12.193], [10.326, 1.869, 12.281], [2.469, 2.417, 12.217], [6.617, 4.475, 14.988], [5.56, 2.228, 10.533], [0.121, 3.906, 9.319], [8.699, 10.322, 8.193], [7.564, 8.32, 9.441], [4.662, 10.302, 12.171], [8.948, 0.555, 19.695], [0.366, 6.551, 9.666], [1.522, 1.83, 9.937], [2.088, 3.343, 7.683], [1.235, 4.761, 11.464], [8.487, 9.672, 9.675], [5.145, 3.821, 10.086], [8.141, 2.73, 10.46], [6.945, 1.637, 12.643], [5.295, 6.881, 6.714], [7.964, 3.913, 14.315], [7.788, 0.606, 23.629], [7.46, 9.356, 21.816], [4.049, 5.954, 19.553], [7.526, 0.904, 18.335], [0.617, 7.657, 19.958], [10.228, 0.61, 23.578], [4.931, 9.362, 21.62], [3.722, 9.711, 17.529], [1.978, 3.984, 17.732], [1.097, 4.106, 22.105], [2.537, 4.104, 23.631], [4.978, 7.61, 23.578], [8.933, 5.856, 23.205], [7.225, 4.835, 16.494], [7.788, 4.106, 23.633], [2.21, 2.356, 21.817], [10.192, 2.235, 19.521], [7.196, 7.549, 18.073], [9.059, 7.15, 13.87], [7.178, 4.426, 18.421], [6.128, 0.668, 19.942], [2.538, 0.605, 23.631], [8.846, 8.702, 18.349], [0.082, 4.918, 17.477], [3.508, 2.141, 17.485], [7.46, 2.357, 21.818], [3.682, 5.855, 23.206], [3.683, 9.354, 23.205], [6.347, 4.107, 22.106], [8.467, 2.874, 18.714], [0.094, 5.838, 19.248], [10.269, 9.424, 19.511], [2.21, 9.356, 21.816], [3.479, 3.914, 19.367], [6.368, 8.009, 19.887], [5.073, 0.726, 15.555], [0.632, 4.033, 19.983], [2.159, 5.846, 18.664], [6.072, 3.939, 20.017], [6.051, 2.413, 17.829], [0.846, 6.105, 14.338], [4.7, 2.35, 19.521], [1.096, 0.606, 22.105], [8.934, 2.356, 23.206], [10.228, 4.111, 23.575], [10.182, 2.363, 21.621], [8.72, 0.696, 16.832], [7.788, 7.606, 23.63], [1.097, 7.606, 22.103], [8.933, 9.356, 23.205], [2.537, 7.604, 23.629], [10.181, 9.365, 21.619], [10.181, 5.864, 21.62], [4.827, 9.396, 19.466], [0.971, 2.185, 17.961], [0.999, 0.585, 19.968], [9.453, 9.357, 16.316], [2.21, 5.854, 21.816], [2.269, 0.529, 18.157], [6.347, 7.606, 22.105], [3.577, 0.623, 19.706], [6.346, 0.605, 22.104], [8.429, 5.991, 18.828], [7.46, 5.855, 21.819], [10.228, 7.611, 23.576], [3.647, 7.846, 19.721], [3.682, 2.355, 23.207], [4.932, 2.361, 21.622], [4.978, 4.11, 23.578], [4.978, 0.607, 23.577], [4.931, 5.864, 21.621], [5.652, 6.011, 18.298], [6.029, 5.907, 14.407], [4.933, 2.238, 16.41], [6.271, 9.583, 17.752], [2.452, 5.431, 14.687], [9.369, 5.391, 15.472], [5.067, 9.677, 16.358], [8.547, 9.875, 14.598], [0.677, 9.815, 17.722], [7.758, 8.34, 14.227], [4.01, 0.549, 9.871], [8.036, 7.804, 16.148], [4.843, 1.609, 13.373], [2.356, 4.186, 15.895], [8.749, 1.645, 13.868], [0.401, 8.537, 15.214], [3.161, 4.702, 13.267], [5.548, 8.34, 15.341]]}, "structure_after_r2SCAN": {"cell_angstrom": [10.5, 10.5, 29.0], "elements": "O Si O Si O O O Si Si Si Si O O O O O O O Si O O O O O O O O Si Si O O O Si Si Si Si O O O O O Si O Si Si O O Si O O O Si Si Si O O Si O O O O O O O O O O Si Si O O Si O O O Hf Hf O O O O Hf Hf O O Hf O O O Hf Hf O Hf O O O O O O Hf Hf Hf O Hf Hf O O O O O O O O O Hf Hf Hf O O O O Hf Hf O O O Hf O O Hf O Hf Hf O Hf O O O O Hf O O O O O O Al O Al Ca Al O O Al Ca O Ca O Ca O O O", "tags": "000111001000100001110011001000101100001100001110000111111100111110111110122111221122221221111121112222111211111111122221222222111121212122122222111111111111111111", "positions_angstrom": [[5.39, 8.342, 6.0], [2.246, 3.444, 6.084], [2.34, 6.485, 8.068], [0.829, 9.174, 11.246], [9.034, 5.208, 10.858], [5.274, 3.781, 14.989], [1.194, 2.421, 5.366], [0.856, 8.887, 6.583], [7.841, 4.336, 10.21], [4.861, 2.137, 6.699], [2.404, 6.354, 6.439], [0.125, 1.775, 7.692], [9.892, 9.421, 10.456], [1.341, 10.381, 6.145], [5.27, 7.155, 8.316], [6.27, 3.005, 6.711], [5.158, 4.375, 8.559], [3.685, 4.2, 10.677], [1.2, 1.643, 11.564], [3.46, 6.762, 15.219], [3.773, 2.955, 5.792], [7.704, 4.504, 8.594], [7.487, 0.25, 10.447], [6.692, 8.871, 12.799], [3.962, 6.274, 6.07], [1.108, 8.76, 8.18], [1.999, 8.34, 10.398], [6.443, 4.4, 7.563], [5.823, 9.786, 6.614], [7.312, 9.922, 6.025], [5.152, 8.514, 10.552], [1.628, 7.661, 5.844], [4.716, 7.412, 14.506], [7.048, 1.692, 11.056], [0.986, 2.712, 8.672], [5.941, 8.342, 9.171], [6.418, 5.698, 6.571], [5.719, 9.681, 8.243], [1.589, 10.56, 11.6], [0.617, 8.371, 12.596], [4.353, 1.982, 8.25], [0.433, 1.247, 6.188], [5.031, 0.62, 6.14], [8.786, 10.09, 6.578], [0.121, 7.719, 13.975], [6.362, 4.684, 10.82], [4.301, 8.004, 13.039], [1.553, 7.498, 9.082], [9.752, 8.802, 6.315], [9.444, 0.815, 5.726], [1.853, 4.984, 5.749], [2.608, 4.151, 11.889], [0.069, 5.14, 10.338], [5.225, 9.014, 12.147], [10.354, 2.007, 12.263], [2.476, 2.515, 12.214], [6.504, 4.848, 14.81], [5.531, 2.281, 10.545], [0.121, 3.906, 9.319], [8.699, 10.322, 8.193], [7.559, 8.33, 9.464], [4.616, 10.495, 12.026], [8.796, 1.11, 19.436], [0.346, 6.565, 9.636], [1.564, 1.871, 9.932], [2.088, 3.343, 7.683], [1.197, 4.816, 11.452], [8.469, 9.697, 9.673], [5.133, 3.86, 10.086], [8.115, 2.764, 10.487], [6.915, 1.677, 12.633], [5.295, 6.881, 6.714], [7.806, 4.207, 14.113], [7.634, 1.187, 23.445], [7.306, 9.937, 21.631], [3.928, 6.505, 19.352], [7.365, 1.443, 18.08], [0.471, 8.232, 19.774], [10.074, 1.192, 23.394], [4.777, 9.943, 21.435], [3.513, 10.216, 17.458], [1.844, 4.496, 17.602], [0.943, 4.686, 21.92], [2.383, 4.685, 23.447], [4.824, 8.191, 23.393], [8.779, 6.437, 23.02], [7.166, 5.221, 16.289], [7.634, 4.686, 23.449], [2.056, 2.936, 21.632], [10.013, 2.808, 19.348], [7.008, 8.117, 17.845], [9.033, 7.348, 13.828], [7.056, 4.99, 18.228], [5.999, 1.239, 19.751], [2.384, 1.186, 23.446], [8.705, 9.208, 18.15], [-0.021, 5.418, 17.295], [3.38, 2.626, 17.399], [7.306, 2.938, 21.633], [3.528, 6.436, 23.021], [3.529, 9.935, 23.02], [6.193, 4.688, 21.921], [8.32, 3.406, 18.483], [-0.03, 6.414, 19.028], [10.094, 9.979, 19.323], [2.056, 9.937, 21.632], [3.346, 4.466, 19.2], [6.221, 8.554, 19.7], [4.807, 1.153, 15.42], [0.469, 4.613, 19.796], [2.033, 6.405, 18.472], [5.936, 4.497, 19.824], [5.891, 2.916, 17.62], [0.799, 6.261, 14.225], [4.576, 2.889, 19.337], [0.942, 1.187, 21.921], [8.78, 2.937, 23.022], [10.074, 4.692, 23.39], [10.028, 2.944, 21.436], [8.48, 1.143, 16.517], [7.634, 8.187, 23.446], [0.943, 8.187, 21.918], [8.779, 9.936, 23.021], [2.383, 8.185, 23.444], [10.027, 9.946, 21.434], [10.027, 6.446, 21.435], [4.667, 9.948, 19.319], [0.806, 2.728, 17.817], [0.829, 1.142, 19.801], [9.394, 9.795, 16.142], [2.056, 6.435, 21.632], [2.112, 1.084, 18.056], [6.193, 8.187, 21.92], [3.424, 1.177, 19.605], [6.192, 1.186, 21.92], [8.295, 6.545, 18.601], [7.306, 6.436, 21.634], [10.074, 8.192, 23.391], [3.516, 8.377, 19.596], [3.528, 2.936, 23.022], [4.778, 2.942, 21.438], [4.824, 4.691, 23.393], [4.824, 1.188, 23.392], [4.777, 6.445, 21.436], [5.533, 6.547, 18.08], [5.94, 6.309, 14.308], [4.733, 2.7, 16.233], [6.08, 10.134, 17.597], [2.399, 5.598, 14.549], [9.342, 5.484, 15.264], [4.816, 10.128, 16.259], [8.761, 10.165, 14.283], [0.504, 10.393, 17.539], [7.849, 8.655, 14.052], [3.961, 0.581, 9.83], [7.829, 8.401, 15.936], [4.773, 1.846, 13.209], [2.206, 4.369, 15.747], [8.714, 1.935, 13.805], [0.321, 8.65, 15.286], [3.163, 4.856, 13.175], [5.196, 8.656, 15.459]]}, "run_times": ["melt and quench of 2 cells with the learned potential PET-MAD, 64 runs (162 atoms): 1,917 to 4,628 s each on 4 vCPUs (AMD EPYC, Intel Xeon).", "r²SCAN relaxation, 128 runs (162 atoms): 103 to 1,247 s each on 16 vCPUs (AMD EPYC, Intel Xeon).", "HSE06 single point, 4 runs (162 atoms): 404 to 486 s each on 16 vCPUs (AMD EPYC)."]}